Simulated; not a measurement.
{"material": "amorphous Be₀.₆Zr₀.₄O₁.₄ on GaN", "family": "amorphous insulators on GaN and silicon carbide", "design": {"channel": "GaN", "host": "Be", "guest": "Zr", "share": 0.4, "nitrogen": 0}, "what": "one periodic stack of amorphous Be₀.₆Zr₀.₄O₁.₄ and GaN(0001), with two interfaces", "formula": "Be32Ga120Zr21H18N120O83", "method": "Quenched from the melt with the learned potential PET-MAD, and partly relaxed in r²SCAN with the channel's inner planes held. The barriers use this stack's line-up, HSE06 edges for the channel, and dielectric-dependent PBE0 edges for the vibrating glass. The channel is two mirrored halves, whose backs are capped with hydrogen and face each other across a gap.", "check_against_measurements": {"summary": "Barriers for holes were compared with 18 photoemission values from three groups, mostly of simple oxides on GaN. A change of insulator within one group's values was 0.63 eV off, against 1.03 eV for predicting no change, but among the metal oxides alone it was hardly better than predicting no change. Barriers for electrons failed the same check (1.6 eV off, no better than no change), and oxynitrides, the interface's own dipole and the other properties are unchecked.", "properties": {"barrier for holes": {"bar": "missed, with an error in a change of 0.63 eV, where 0.5 was allowed and predicting no change gives 1.03", "least_change_taken_as_resolved": "0.65 eV"}}, "failed": {"barrier for electrons": "an error in a change of 1.63 eV, against a bar of 0.50 and 1.60 for predicting no change"}}, "known_limit": "Against 12 measured cases on GaN and SiC, ten of this method's conduction edges were within about 0.8 eV, as often high as low. MgO's was about 3 eV too low, and that of an oxide of Al and Ti 1.5 eV too high. So a change in the barrier for electrons between insulators was no better than predicting none.", "caveats": ["By our own rule, a cell is partly crystallised if its cations' strongest Bragg peak is over half a perfect crystal's. Glassy ones have 0.15 to 0.4 of it, and some lie between.", "The hybrid's gaps of these glasses can miss those of real films by about 2 eV either way. Silica's is 9.9 eV against a measured 8.9 (Afanas'ev and Stesmans, 2000), and MgO's barriers on GaN are 2.3 eV for holes and 0.1 for electrons, against a measured 1.2 and 2.8 (Supardan and colleagues, 2019)."], "quench_ps": 14.4, "partly_crystallised": false, "strongest_bragg_peak_of_the_cations": 0.133, "barriers_ev": {"electrons": 2.008, "holes": 1.287}, "r2scan_gap_at_one_k_point_ev": 2.278, "largest_force_left_ev_angstrom": 0.086, "structure_from_learned_potential": {"lattice_angstrom": [[9.567, 5.524, 0.0], [-9.567, 5.524, 0.0], [0.0, 0.0, 44.039]], "sites_fractional": [["Ga", 0.9865, 0.4956, 0.6378], ["Ga", 0.1694, 0.8387, 0.6378], ["Ga", 0.0032, 0.9958, 0.6374], ["Ga", 0.161, 0.3315, 0.6362], ["Ga", 0.3343, 0.6728, 0.6361], ["Ga", 0.3319, 0.1682, 0.6363], ["Ga", 0.491, 0.4986, 0.6405], ["Ga", 0.664, 0.8295, 0.6386], ["Ga", 0.5048, 0.0012, 0.6377], ["Ga", 0.6587, 0.3373, 0.6363], ["Ga", 0.8308, 0.6666, 0.6348], ["Ga", 0.8351, 0.1668, 0.6343], ["N", 0.1596, 0.664, 0.6244], ["N", 0.3379, 0.0024, 0.6229], ["N", 0.1633, 0.165, 0.6222], ["N", 0.3292, 0.5021, 0.6236], ["N", 0.5027, 0.8359, 0.6214], ["N", 0.4931, 0.3367, 0.6218], ["N", 0.6597, 0.6618, 0.6236], ["N", 0.8334, 0.9947, 0.6232], ["N", 0.6668, 0.1718, 0.6231], ["N", 0.8272, 0.4993, 0.6209], ["N", 0.0013, 0.8319, 0.6221], ["N", 0.9983, 0.3368, 0.6218], ["Ga", 0.1653, 0.6661, 0.579], ["Ga", 0.3345, 0.0004, 0.5784], ["Ga", 0.1662, 0.1662, 0.578], ["Ga", 0.3338, 0.5005, 0.5787], ["Ga", 0.501, 0.8341, 0.5779], ["Ga", 0.4991, 0.3345, 0.5781], ["Ga", 0.6645, 0.6654, 0.5788], ["Ga", 0.8331, 0.998, 0.5784], ["Ga", 0.666, 0.1674, 0.5783], ["Ga", 0.8327, 0.4995, 0.5775], ["Ga", 0.0006, 0.8334, 0.5779], ["Ga", 0.0003, 0.3346, 0.5777], ["N", 0.0, 0.5, 0.5636], ["N", 0.1667, 0.8333, 0.5636], ["N", 0.0, 0.0, 0.5636], ["N", 0.1667, 0.3333, 0.5636], ["N", 0.3333, 0.6667, 0.5636], ["N", 0.3333, 0.1667, 0.5636], ["N", 0.5, 0.5, 0.5636], ["N", 0.6667, 0.8333, 0.5636], ["N", 0.5, 0.0, 0.5636], ["N", 0.6667, 0.3333, 0.5636], ["N", 0.8333, 0.6667, 0.5636], ["N", 0.8333, 0.1667, 0.5636], ["Ga", 0.0, 0.5, 0.5192], ["Ga", 0.1667, 0.8333, 0.5192], ["Ga", 0.0, 0.0, 0.5192], ["Ga", 0.1667, 0.3333, 0.5192], ["Ga", 0.3333, 0.6667, 0.5192], ["Ga", 0.3333, 0.1667, 0.5192], ["Ga", 0.5, 0.5, 0.5192], ["Ga", 0.6667, 0.8333, 0.5192], ["Ga", 0.5, 0.0, 0.5192], ["Ga", 0.6667, 0.3333, 0.5192], ["Ga", 0.8333, 0.6667, 0.5192], ["Ga", 0.8333, 0.1667, 0.5192], ["N", 0.1667, 0.6667, 0.5046], ["N", 0.3333, 1.0, 0.5046], ["N", 0.1667, 0.1667, 0.5046], ["N", 0.3333, 0.5, 0.5046], ["N", 0.5, 0.8333, 0.5046], ["N", 0.5, 0.3333, 0.5046], ["N", 0.6667, 0.6667, 0.5046], ["N", 0.8333, 1.0, 0.5046], ["N", 0.6667, 0.1667, 0.5046], ["N", 0.8333, 0.5, 0.5046], ["N", 0.0, 0.8333, 0.5046], ["N", 1.0, 0.3333, 0.5046], ["Ga", 0.1667, 0.6667, 0.4602], ["Ga", 0.3333, 1.0, 0.4602], ["Ga", 0.1667, 0.1667, 0.4602], ["Ga", 0.3333, 0.5, 0.4602], ["Ga", 0.5, 0.8333, 0.4602], ["Ga", 0.5, 0.3333, 0.4602], ["Ga", 0.6667, 0.6667, 0.4602], ["Ga", 0.8333, 1.0, 0.4602], ["Ga", 0.6667, 0.1667, 0.4602], ["Ga", 0.8333, 0.5, 0.4602], ["Ga", 0.0, 0.8333, 0.4602], ["Ga", 1.0, 0.3333, 0.4602], ["N", 0.0, 0.5, 0.4456], ["N", 0.1667, 0.8333, 0.4456], ["N", 0.0, 0.0, 0.4456], ["N", 0.1667, 0.3333, 0.4456], ["N", 0.3333, 0.6667, 0.4456], ["N", 0.3333, 0.1667, 0.4456], ["N", 0.5, 0.5, 0.4456], ["N", 0.6667, 0.8333, 0.4456], ["N", 0.5, 0.0, 0.4456], ["N", 0.6667, 0.3333, 0.4456], ["N", 0.8333, 0.6667, 0.4456], ["N", 0.8333, 0.1667, 0.4456], ["Ga", 0.0, 0.5, 0.4012], ["Ga", 0.1667, 0.8333, 0.4012], ["Ga", 0.0, 0.0, 0.4012], ["Ga", 0.1667, 0.3333, 0.4012], ["Ga", 0.3333, 0.6667, 0.4012], ["Ga", 0.3333, 0.1667, 0.4012], ["Ga", 0.5, 0.5, 0.4012], ["Ga", 0.6667, 0.8333, 0.4012], ["Ga", 0.5, 0.0, 0.4012], ["Ga", 0.6667, 0.3333, 0.4012], ["Ga", 0.8333, 0.6667, 0.4012], ["Ga", 0.8333, 0.1667, 0.4012], ["N", 0.1667, 0.6667, 0.3867], ["N", 0.3333, 1.0, 0.3867], ["N", 0.1667, 0.1667, 0.3867], ["N", 0.3333, 0.5, 0.3867], ["N", 0.5, 0.8333, 0.3867], ["N", 0.5, 0.3333, 0.3867], ["N", 0.6667, 0.6667, 0.3867], ["N", 0.8333, 1.0, 0.3867], ["N", 0.6667, 0.1667, 0.3867], ["N", 0.8333, 0.5, 0.3867], ["N", 0.0, 0.8333, 0.3867], ["N", 1.0, 0.3333, 0.3867], ["H", 0.3333, 1.0, 0.3635], ["H", 0.1667, 0.1667, 0.3635], ["H", 0.3333, 0.5, 0.3635], ["H", 0.5, 0.8333, 0.3635], ["H", 0.6667, 0.6667, 0.3635], ["H", 0.6667, 0.1667, 0.3635], ["H", 0.8333, 0.5, 0.3635], ["H", 0.0, 0.8333, 0.3635], ["H", 1.0, 0.3333, 0.3635], ["Ga", 0.9963, 0.5013, 0.9984], ["Ga", 0.1724, 0.8306, 0.999], ["Ga", 0.9946, 0.9991, 0.0003], ["Ga", 0.1677, 0.3313, 0.004], ["Ga", 0.3348, 0.6605, 0.9994], ["Ga", 0.3365, 0.1644, 0.0014], ["Ga", 0.5017, 0.4961, 0.9993], ["Ga", 0.6623, 0.8343, 0.0016], ["Ga", 0.5009, 0.999, 0.9978], ["Ga", 0.6648, 0.3269, 0.0007], ["Ga", 0.8346, 0.6642, 0.999], ["Ga", 0.8321, 0.1656, 0.0014], ["N", 0.1674, 0.6621, 0.014], ["N", 0.335, 0.997, 0.0141], ["N", 0.1661, 0.1609, 0.0154], ["N", 0.3386, 0.4975, 0.0158], ["N", 0.4949, 0.831, 0.0145], ["N", 0.5012, 0.3318, 0.015], ["N", 0.668, 0.6674, 0.0135], ["N", 0.8299, 0.998, 0.0156], ["N", 0.6643, 0.1614, 0.0154], ["N", 0.8296, 0.4971, 0.0145], ["N", 0.0029, 0.8329, 0.0125], ["N", 0.9989, 0.3356, 0.0144], ["Ga", 0.1669, 0.6658, 0.0583], ["Ga", 0.334, 0.9991, 0.0586], ["Ga", 0.1668, 0.1654, 0.0594], ["Ga", 0.3351, 0.5007, 0.0594], ["Ga", 0.4988, 0.8333, 0.0587], ["Ga", 0.5004, 0.3337, 0.0591], ["Ga", 0.6669, 0.6665, 0.0584], ["Ga", 0.833, 0.9998, 0.0595], ["Ga", 0.6657, 0.1654, 0.0591], ["Ga", 0.833, 0.4997, 0.0587], ["Ga", 0.0008, 0.8332, 0.058], ["Ga", 0.9994, 0.3344, 0.0589], ["N", 0.0, 0.5, 0.0735], ["N", 0.1667, 0.8333, 0.0735], ["N", 0.0, 0.0, 0.0735], ["N", 0.1667, 0.3333, 0.0735], ["N", 0.3333, 0.6667, 0.0735], ["N", 0.3333, 0.1667, 0.0735], ["N", 0.5, 0.5, 0.0735], ["N", 0.6667, 0.8333, 0.0735], ["N", 0.5, 0.0, 0.0735], ["N", 0.6667, 0.3333, 0.0735], ["N", 0.8333, 0.6667, 0.0735], ["N", 0.8333, 0.1667, 0.0735], ["Ga", 0.0, 0.5, 0.1179], ["Ga", 0.1667, 0.8333, 0.1179], ["Ga", 0.0, 0.0, 0.1179], ["Ga", 0.1667, 0.3333, 0.1179], ["Ga", 0.3333, 0.6667, 0.1179], ["Ga", 0.3333, 0.1667, 0.1179], ["Ga", 0.5, 0.5, 0.1179], ["Ga", 0.6667, 0.8333, 0.1179], ["Ga", 0.5, 0.0, 0.1179], ["Ga", 0.6667, 0.3333, 0.1179], ["Ga", 0.8333, 0.6667, 0.1179], ["Ga", 0.8333, 0.1667, 0.1179], ["N", 0.1667, 0.6667, 0.1325], ["N", 0.3333, 1.0, 0.1325], ["N", 0.1667, 0.1667, 0.1325], ["N", 0.3333, 0.5, 0.1325], ["N", 0.5, 0.8333, 0.1325], ["N", 0.5, 0.3333, 0.1325], ["N", 0.6667, 0.6667, 0.1325], ["N", 0.8333, 1.0, 0.1325], ["N", 0.6667, 0.1667, 0.1325], ["N", 0.8333, 0.5, 0.1325], ["N", 0.0, 0.8333, 0.1325], ["N", 1.0, 0.3333, 0.1325], ["Ga", 0.1667, 0.6667, 0.1769], ["Ga", 0.3333, 1.0, 0.1769], ["Ga", 0.1667, 0.1667, 0.1769], ["Ga", 0.3333, 0.5, 0.1769], ["Ga", 0.5, 0.8333, 0.1769], ["Ga", 0.5, 0.3333, 0.1769], ["Ga", 0.6667, 0.6667, 0.1769], ["Ga", 0.8333, 1.0, 0.1769], ["Ga", 0.6667, 0.1667, 0.1769], ["Ga", 0.8333, 0.5, 0.1769], ["Ga", 0.0, 0.8333, 0.1769], ["Ga", 1.0, 0.3333, 0.1769], ["N", 0.0, 0.5, 0.1915], ["N", 0.1667, 0.8333, 0.1915], ["N", 0.0, 0.0, 0.1915], ["N", 0.1667, 0.3333, 0.1915], ["N", 0.3333, 0.6667, 0.1915], ["N", 0.3333, 0.1667, 0.1915], ["N", 0.5, 0.5, 0.1915], ["N", 0.6667, 0.8333, 0.1915], ["N", 0.5, 0.0, 0.1915], ["N", 0.6667, 0.3333, 0.1915], ["N", 0.8333, 0.6667, 0.1915], ["N", 0.8333, 0.1667, 0.1915], ["Ga", 0.0, 0.5, 0.2359], ["Ga", 0.1667, 0.8333, 0.2359], ["Ga", 0.0, 0.0, 0.2359], ["Ga", 0.1667, 0.3333, 0.2359], ["Ga", 0.3333, 0.6667, 0.2359], ["Ga", 0.3333, 0.1667, 0.2359], ["Ga", 0.5, 0.5, 0.2359], ["Ga", 0.6667, 0.8333, 0.2359], ["Ga", 0.5, 0.0, 0.2359], ["Ga", 0.6667, 0.3333, 0.2359], ["Ga", 0.8333, 0.6667, 0.2359], ["Ga", 0.8333, 0.1667, 0.2359], ["N", 0.1667, 0.6667, 0.2504], ["N", 0.3333, 1.0, 0.2504], ["N", 0.1667, 0.1667, 0.2504], ["N", 0.3333, 0.5, 0.2504], ["N", 0.5, 0.8333, 0.2504], ["N", 0.5, 0.3333, 0.2504], ["N", 0.6667, 0.6667, 0.2504], ["N", 0.8333, 1.0, 0.2504], ["N", 0.6667, 0.1667, 0.2504], ["N", 0.8333, 0.5, 0.2504], ["N", 0.0, 0.8333, 0.2504], ["N", 1.0, 0.3333, 0.2504], ["H", 0.3333, 1.0, 0.2736], ["H", 0.1667, 0.1667, 0.2736], ["H", 0.3333, 0.5, 0.2736], ["H", 0.5, 0.8333, 0.2736], ["H", 0.6667, 0.6667, 0.2736], ["H", 0.6667, 0.1667, 0.2736], ["H", 0.8333, 0.5, 0.2736], ["H", 0.0, 0.8333, 0.2736], ["H", 1.0, 0.3333, 0.2736], ["Be", 0.3511, 0.3357, 0.8809], ["Be", 0.2369, 0.7478, 0.6888], ["O", 0.9596, 0.4494, 0.8788], ["O", 0.1439, 0.6263, 0.7093], ["O", 0.333, 0.8124, 0.7614], ["Zr", 0.1781, 0.1653, 0.9371], ["Be", 0.5565, 0.1536, 0.7938], ["Be", 0.7402, 0.229, 0.9432], ["O", 0.5404, 0.8576, 0.7264], ["Be", 0.0839, 0.6787, 0.9423], ["Be", 0.6756, 0.0901, 0.8931], ["O", 0.4606, 0.1486, 0.9027], ["Be", 0.7918, 0.3781, 0.8908], ["Be", 0.16, 0.1423, 0.8505], ["O", 0.8518, 0.159, 0.6757], ["O", 0.7505, 0.706, 0.8352], ["O", 0.5123, 0.6506, 0.9058], ["O", 0.1848, 0.4862, 0.7884], ["O", 0.6136, 0.5053, 0.7768], ["Zr", 0.3323, 0.9481, 0.9223], ["O", 0.5243, 0.2994, 0.8114], ["O", 0.9473, 0.2582, 0.7932], ["Zr", 0.6462, 0.9685, 0.8294], ["Be", 0.714, 0.1079, 0.6908], ["Be", 0.4742, 0.1915, 0.7401], ["O", 0.3456, 0.3481, 0.78], ["O", 0.3201, 0.1056, 0.7561], ["O", 0.6284, 0.7947, 0.6796], ["Be", 0.2279, 0.4682, 0.947], ["O", 0.1425, 0.3148, 0.6779], ["Zr", 0.9998, 0.8485, 0.8901], ["Be", 0.9113, 0.5402, 0.7585], ["O", 0.8111, 0.4236, 0.7859], ["Zr", 0.2159, 0.6116, 0.7505], ["Zr", 0.1353, 0.288, 0.7685], ["O", 0.8314, 0.9896, 0.8183], ["O", 0.8315, 0.6704, 0.9565], ["O", 0.2241, 0.5497, 0.8547], ["O", 0.3471, 0.1865, 0.6777], ["Be", 0.3608, 0.6455, 0.9228], ["O", 0.9813, 0.5393, 0.9579], ["Be", 0.6671, 0.8231, 0.7164], ["O", 0.348, 0.1677, 0.9592], ["O", 0.7389, 0.4649, 0.9136], ["O", 0.6618, 0.6831, 0.7326], ["O", 0.9528, 0.4402, 0.7394], ["Be", 0.041, 0.8099, 0.768], ["Be", 0.7458, 0.6381, 0.7608], ["O", 0.9395, 0.2319, 0.8487], ["O", 0.0073, 0.6775, 0.9123], ["Zr", 0.9287, 0.8636, 0.8196], ["O", 0.5057, 0.991, 0.9556], ["Be", 0.8683, 0.5699, 0.9342], ["O", 0.9638, 0.2173, 0.74], ["Zr", 0.8097, 0.2516, 0.7591], ["O", 0.8257, 0.1701, 0.9595], ["Be", 0.3634, 0.8753, 0.7963], ["O", 0.212, 0.5051, 0.9141], ["O", 0.6422, 0.8321, 0.9591], ["Zr", 0.599, 0.6181, 0.8629], ["O", 0.7503, 0.2339, 0.9084], ["O", 0.5389, 0.7778, 0.8557], ["O", 0.3579, 0.7298, 0.6766], ["O", 0.0727, 0.866, 0.7336], ["O", 0.1536, 0.1615, 0.73], ["Zr", 0.3502, 0.6221, 0.8173], ["O", 0.211, 0.2907, 0.8648], ["O", 0.118, 0.9133, 0.7969], ["O", 0.6398, 0.3796, 0.6766], ["O", 0.6596, 0.9553, 0.907], ["Be", 0.9987, 0.4997, 0.7069], ["O", 0.4641, 0.5254, 0.8266], ["O", 0.0263, 0.999, 0.859], ["O", 0.8296, 0.5902, 0.7361], ["Be", 0.5108, 0.8292, 0.6881], ["O", 0.1786, 0.3303, 0.9629], ["Zr", 0.5332, 0.3321, 0.9279], ["O", 0.1982, 0.8153, 0.9571], ["Zr", 0.2791, 0.1148, 0.798], ["O", 0.265, 0.4491, 0.7293], ["Be", 0.534, 0.8129, 0.892], ["O", 0.512, 0.397, 0.8749], ["Be", 0.1034, 0.6707, 0.804], ["Be", 0.9203, 0.1255, 0.9429], ["Be", 0.4836, 0.4251, 0.8021], ["Be", 0.7894, 0.4989, 0.6856], ["O", 0.785, 0.7504, 0.8979], ["Be", 0.6482, 0.3797, 0.7827], ["Zr", 0.9897, 0.1263, 0.7034], ["O", 0.7171, 0.3438, 0.8568], ["O", 0.6549, 0.2911, 0.9595], ["Zr", 0.8858, 0.7826, 0.7136], ["O", 0.6932, 0.1569, 0.8058], ["O", 0.5437, 0.4956, 0.9572], ["O", 0.6968, 0.127, 0.7242], ["O", 0.0287, 0.9805, 0.6799], ["O", 0.4149, 0.8043, 0.9156], ["O", 0.8306, 0.9333, 0.7192], ["O", 0.337, 0.6136, 0.9594], ["Be", 0.4821, 0.3333, 0.69], ["O", 0.9822, 0.0397, 0.9598], ["O", 0.105, 0.155, 0.8075], ["Zr", 0.4725, 0.4969, 0.7414], ["O", 0.0186, 0.194, 0.9149], ["Zr", 0.5055, 0.1981, 0.8551], ["O", 0.4228, 0.6417, 0.7665], ["O", 0.4332, 0.0582, 0.718], ["O", 0.0082, 0.5575, 0.8257], ["O", 0.4184, 0.0333, 0.8071], ["Zr", 0.082, 0.3505, 0.8833], ["Be", 0.9564, 0.1551, 0.8186], ["O", 0.3009, 0.1375, 0.8464], ["O", 0.8358, 0.6565, 0.6768], ["Zr", 0.1124, 0.6543, 0.8658], ["Zr", 0.6718, 0.6913, 0.9368], ["O", 0.157, 0.9907, 0.9175], ["O", 0.2041, 0.8615, 0.6794], ["O", 0.2397, 0.847, 0.8848], ["O", 0.0595, 0.6669, 0.771], ["O", 0.002, 0.7557, 0.8519], ["O", 0.434, 0.4589, 0.6831], ["O", 0.9138, 0.4661, 0.6781], ["O", 0.5093, 0.8515, 0.7982], ["O", 0.5657, 0.9964, 0.678], ["Zr", 0.2398, 0.0347, 0.7115], ["Be", 0.4766, 0.803, 0.7603], ["Zr", 0.8688, 0.3574, 0.8289], ["Be", 0.5387, 0.0085, 0.7176], ["O", 0.8759, 0.7693, 0.7766], ["Be", 0.5662, 0.9064, 0.9379], ["O", 0.3395, 0.3208, 0.9154], ["O", 0.5916, 0.0637, 0.8622], ["Be", 0.2772, 0.4061, 0.6951], ["O", 0.4835, 0.3317, 0.7258], ["O", 0.5986, 0.2351, 0.763], ["O", 0.2528, 0.7515, 0.8182]]}, "structure_after_r2scan": {"lattice_angstrom": [[9.567, 5.524, 0.0], [-9.567, 5.524, 0.0], [0.0, 0.0, 44.039]], "sites_fractional": [["Ga", 0.9876, 0.496, 0.6379], ["Ga", 0.1698, 0.8393, 0.6381], ["Ga", 0.0031, 0.9961, 0.6374], ["Ga", 0.1621, 0.3319, 0.6362], ["Ga", 0.3358, 0.674, 0.6362], ["Ga", 0.3323, 0.168, 0.6365], ["Ga", 0.4914, 0.4984, 0.6403], ["Ga", 0.6649, 0.8301, 0.6385], ["Ga", 0.5057, 0.0018, 0.6376], ["Ga", 0.6589, 0.3372, 0.6362], ["Ga", 0.8315, 0.6673, 0.635], ["Ga", 0.8358, 0.1669, 0.6342], ["N", 0.1607, 0.665, 0.6245], ["N", 0.3385, 0.0026, 0.6229], ["N", 0.164, 0.1653, 0.6222], ["N", 0.33, 0.5029, 0.6235], ["N", 0.504, 0.8369, 0.6213], ["N", 0.4935, 0.3366, 0.6217], ["N", 0.6603, 0.6621, 0.6236], ["N", 0.834, 0.9951, 0.623], ["N", 0.6678, 0.1722, 0.623], ["N", 0.828, 0.4998, 0.621], ["N", 0.0018, 0.8322, 0.6222], ["N", 0.9992, 0.3373, 0.6219], ["Ga", 0.1653, 0.6662, 0.5791], ["Ga", 0.3346, 0.0005, 0.5785], ["Ga", 0.1663, 0.1662, 0.5781], ["Ga", 0.3337, 0.5006, 0.5788], ["Ga", 0.5012, 0.8343, 0.5779], ["Ga", 0.4991, 0.3344, 0.5781], ["Ga", 0.6646, 0.6654, 0.5789], ["Ga", 0.8332, 0.998, 0.5784], ["Ga", 0.6661, 0.1675, 0.5783], ["Ga", 0.8328, 0.4997, 0.5776], ["Ga", 0.0007, 0.8334, 0.578], ["Ga", 0.0005, 0.3348, 0.5778], ["N", 0.0, 0.5, 0.5636], ["N", 0.1667, 0.8333, 0.5636], ["N", 0.0, 0.0, 0.5636], ["N", 0.1667, 0.3333, 0.5636], ["N", 0.3333, 0.6667, 0.5636], ["N", 0.3333, 0.1667, 0.5636], ["N", 0.5, 0.5, 0.5636], ["N", 0.6667, 0.8333, 0.5636], ["N", 0.5, 0.0, 0.5636], ["N", 0.6667, 0.3333, 0.5636], ["N", 0.8333, 0.6667, 0.5636], ["N", 0.8333, 0.1667, 0.5636], ["Ga", 0.0, 0.5, 0.5192], ["Ga", 0.1667, 0.8333, 0.5192], ["Ga", 0.0, 0.0, 0.5192], ["Ga", 0.1667, 0.3333, 0.5192], ["Ga", 0.3333, 0.6667, 0.5192], ["Ga", 0.3333, 0.1667, 0.5192], ["Ga", 0.5, 0.5, 0.5192], ["Ga", 0.6667, 0.8333, 0.5192], ["Ga", 0.5, 0.0, 0.5192], ["Ga", 0.6667, 0.3333, 0.5192], ["Ga", 0.8333, 0.6667, 0.5192], ["Ga", 0.8333, 0.1667, 0.5192], ["N", 0.1667, 0.6667, 0.5046], ["N", 0.3333, 1.0, 0.5046], ["N", 0.1667, 0.1667, 0.5046], ["N", 0.3333, 0.5, 0.5046], ["N", 0.5, 0.8333, 0.5046], ["N", 0.5, 0.3333, 0.5046], ["N", 0.6667, 0.6667, 0.5046], ["N", 0.8333, 1.0, 0.5046], ["N", 0.6667, 0.1667, 0.5046], ["N", 0.8333, 0.5, 0.5046], ["N", 0.0, 0.8333, 0.5046], ["N", 1.0, 0.3333, 0.5046], ["Ga", 0.1667, 0.6667, 0.4602], ["Ga", 0.3333, 1.0, 0.4602], ["Ga", 0.1667, 0.1667, 0.4602], ["Ga", 0.3333, 0.5, 0.4602], ["Ga", 0.5, 0.8333, 0.4602], ["Ga", 0.5, 0.3333, 0.4602], ["Ga", 0.6667, 0.6667, 0.4602], ["Ga", 0.8333, 1.0, 0.4602], ["Ga", 0.6667, 0.1667, 0.4602], ["Ga", 0.8333, 0.5, 0.4602], ["Ga", 0.0, 0.8333, 0.4602], ["Ga", 1.0, 0.3333, 0.4602], ["N", 0.0, 0.5, 0.4456], ["N", 0.1667, 0.8333, 0.4456], ["N", 0.0, 0.0, 0.4456], ["N", 0.1667, 0.3333, 0.4456], ["N", 0.3333, 0.6667, 0.4456], ["N", 0.3333, 0.1667, 0.4456], ["N", 0.5, 0.5, 0.4456], ["N", 0.6667, 0.8333, 0.4456], ["N", 0.5, 0.0, 0.4456], ["N", 0.6667, 0.3333, 0.4456], ["N", 0.8333, 0.6667, 0.4456], ["N", 0.8333, 0.1667, 0.4456], ["Ga", 0.0, 0.5, 0.4012], ["Ga", 0.1667, 0.8333, 0.4012], ["Ga", 0.0, 0.0, 0.4012], ["Ga", 0.1667, 0.3333, 0.4012], ["Ga", 0.3333, 0.6667, 0.4012], ["Ga", 0.3333, 0.1667, 0.4012], ["Ga", 0.5, 0.5, 0.4012], ["Ga", 0.6667, 0.8333, 0.4012], ["Ga", 0.5, 0.0, 0.4012], ["Ga", 0.6667, 0.3333, 0.4012], ["Ga", 0.8333, 0.6667, 0.4012], ["Ga", 0.8333, 0.1667, 0.4012], ["N", 0.1667, 0.6667, 0.3867], ["N", 0.3333, 1.0, 0.3867], ["N", 0.1667, 0.1667, 0.3867], ["N", 0.3333, 0.5, 0.3867], ["N", 0.5, 0.8333, 0.3867], ["N", 0.5, 0.3333, 0.3867], ["N", 0.6667, 0.6667, 0.3867], ["N", 0.8333, 1.0, 0.3867], ["N", 0.6667, 0.1667, 0.3867], ["N", 0.8333, 0.5, 0.3867], ["N", 0.0, 0.8333, 0.3867], ["N", 1.0, 0.3333, 0.3867], ["H", 0.3333, 1.0, 0.3635], ["H", 0.1667, 0.1667, 0.3635], ["H", 0.3333, 0.5, 0.3635], ["H", 0.5, 0.8333, 0.3635], ["H", 0.6667, 0.6667, 0.3635], ["H", 0.6667, 0.1667, 0.3635], ["H", 0.8333, 0.5, 0.3635], ["H", 0.0, 0.8333, 0.3635], ["H", 1.0, 0.3333, 0.3635], ["Ga", 0.9981, 0.5034, 0.9984], ["Ga", 0.1741, 0.8325, 0.9991], ["Ga", 0.9965, 0.0013, 0.0003], ["Ga", 0.1695, 0.3338, 0.0037], ["Ga", 0.3365, 0.662, 0.9995], ["Ga", 0.3383, 0.166, 0.0014], ["Ga", 0.504, 0.4978, 0.9993], ["Ga", 0.6641, 0.8364, 0.0017], ["Ga", 0.5027, 0.0002, 0.9979], ["Ga", 0.6666, 0.3282, 0.0007], ["Ga", 0.8365, 0.6661, 0.999], ["Ga", 0.834, 0.1677, 0.0014], ["N", 0.1691, 0.664, 0.014], ["N", 0.337, 0.9987, 0.0142], ["N", 0.1681, 0.1634, 0.0152], ["N", 0.3405, 0.4992, 0.0158], ["N", 0.4967, 0.8325, 0.0146], ["N", 0.503, 0.3334, 0.015], ["N", 0.6697, 0.6692, 0.0136], ["N", 0.8318, 0.0001, 0.0156], ["N", 0.6661, 0.1628, 0.0154], ["N", 0.8312, 0.4988, 0.0144], ["N", 0.0047, 0.835, 0.0126], ["N", 0.0009, 0.3375, 0.0144], ["Ga", 0.167, 0.6659, 0.0584], ["Ga", 0.3342, 0.9994, 0.0586], ["Ga", 0.167, 0.1658, 0.0593], ["Ga", 0.3353, 0.5008, 0.0594], ["Ga", 0.4989, 0.8335, 0.0587], ["Ga", 0.5006, 0.3339, 0.0591], ["Ga", 0.667, 0.6667, 0.0584], ["Ga", 0.8331, 0.0001, 0.0595], ["Ga", 0.6658, 0.1655, 0.0591], ["Ga", 0.8331, 0.4998, 0.0587], ["Ga", 0.0009, 0.8336, 0.058], ["Ga", 0.9996, 0.3347, 0.0589], ["N", 0.0, 0.5, 0.0735], ["N", 0.1667, 0.8333, 0.0735], ["N", 0.0, 0.0, 0.0735], ["N", 0.1667, 0.3333, 0.0735], ["N", 0.3333, 0.6667, 0.0735], ["N", 0.3333, 0.1667, 0.0735], ["N", 0.5, 0.5, 0.0735], ["N", 0.6667, 0.8333, 0.0735], ["N", 0.5, 0.0, 0.0735], ["N", 0.6667, 0.3333, 0.0735], ["N", 0.8333, 0.6667, 0.0735], ["N", 0.8333, 0.1667, 0.0735], ["Ga", 0.0, 0.5, 0.1179], ["Ga", 0.1667, 0.8333, 0.1179], ["Ga", 0.0, 0.0, 0.1179], ["Ga", 0.1667, 0.3333, 0.1179], ["Ga", 0.3333, 0.6667, 0.1179], ["Ga", 0.3333, 0.1667, 0.1179], ["Ga", 0.5, 0.5, 0.1179], ["Ga", 0.6667, 0.8333, 0.1179], ["Ga", 0.5, 0.0, 0.1179], ["Ga", 0.6667, 0.3333, 0.1179], ["Ga", 0.8333, 0.6667, 0.1179], ["Ga", 0.8333, 0.1667, 0.1179], ["N", 0.1667, 0.6667, 0.1325], ["N", 0.3333, 1.0, 0.1325], ["N", 0.1667, 0.1667, 0.1325], ["N", 0.3333, 0.5, 0.1325], ["N", 0.5, 0.8333, 0.1325], ["N", 0.5, 0.3333, 0.1325], ["N", 0.6667, 0.6667, 0.1325], ["N", 0.8333, 1.0, 0.1325], ["N", 0.6667, 0.1667, 0.1325], ["N", 0.8333, 0.5, 0.1325], ["N", 0.0, 0.8333, 0.1325], ["N", 1.0, 0.3333, 0.1325], ["Ga", 0.1667, 0.6667, 0.1769], ["Ga", 0.3333, 1.0, 0.1769], ["Ga", 0.1667, 0.1667, 0.1769], ["Ga", 0.3333, 0.5, 0.1769], ["Ga", 0.5, 0.8333, 0.1769], ["Ga", 0.5, 0.3333, 0.1769], ["Ga", 0.6667, 0.6667, 0.1769], ["Ga", 0.8333, 1.0, 0.1769], ["Ga", 0.6667, 0.1667, 0.1769], ["Ga", 0.8333, 0.5, 0.1769], ["Ga", 0.0, 0.8333, 0.1769], ["Ga", 1.0, 0.3333, 0.1769], ["N", 0.0, 0.5, 0.1915], ["N", 0.1667, 0.8333, 0.1915], ["N", 0.0, 0.0, 0.1915], ["N", 0.1667, 0.3333, 0.1915], ["N", 0.3333, 0.6667, 0.1915], ["N", 0.3333, 0.1667, 0.1915], ["N", 0.5, 0.5, 0.1915], ["N", 0.6667, 0.8333, 0.1915], ["N", 0.5, 0.0, 0.1915], ["N", 0.6667, 0.3333, 0.1915], ["N", 0.8333, 0.6667, 0.1915], ["N", 0.8333, 0.1667, 0.1915], ["Ga", 0.0, 0.5, 0.2359], ["Ga", 0.1667, 0.8333, 0.2359], ["Ga", 0.0, 0.0, 0.2359], ["Ga", 0.1667, 0.3333, 0.2359], ["Ga", 0.3333, 0.6667, 0.2359], ["Ga", 0.3333, 0.1667, 0.2359], ["Ga", 0.5, 0.5, 0.2359], ["Ga", 0.6667, 0.8333, 0.2359], ["Ga", 0.5, 0.0, 0.2359], ["Ga", 0.6667, 0.3333, 0.2359], ["Ga", 0.8333, 0.6667, 0.2359], ["Ga", 0.8333, 0.1667, 0.2359], ["N", 0.1667, 0.6667, 0.2504], ["N", 0.3333, 1.0, 0.2504], ["N", 0.1667, 0.1667, 0.2504], ["N", 0.3333, 0.5, 0.2504], ["N", 0.5, 0.8333, 0.2504], ["N", 0.5, 0.3333, 0.2504], ["N", 0.6667, 0.6667, 0.2504], ["N", 0.8333, 1.0, 0.2504], ["N", 0.6667, 0.1667, 0.2504], ["N", 0.8333, 0.5, 0.2504], ["N", 0.0, 0.8333, 0.2504], ["N", 1.0, 0.3333, 0.2504], ["H", 0.3333, 1.0, 0.2736], ["H", 0.1667, 0.1667, 0.2736], ["H", 0.3333, 0.5, 0.2736], ["H", 0.5, 0.8333, 0.2736], ["H", 0.6667, 0.6667, 0.2736], ["H", 0.6667, 0.1667, 0.2736], ["H", 0.8333, 0.5, 0.2736], ["H", 0.0, 0.8333, 0.2736], ["H", 1.0, 0.3333, 0.2736], ["Be", 0.3595, 0.3441, 0.8816], ["Be", 0.2409, 0.7511, 0.6888], ["O", 0.9654, 0.4531, 0.8794], ["O", 0.1495, 0.6283, 0.7091], ["O", 0.3364, 0.8174, 0.7612], ["Zr", 0.1823, 0.1683, 0.9373], ["Be", 0.561, 0.1552, 0.7936], ["Be", 0.7447, 0.2326, 0.9432], ["O", 0.5447, 0.8633, 0.7264], ["Be", 0.088, 0.6824, 0.9425], ["Be", 0.6823, 0.0937, 0.8931], ["O", 0.4661, 0.1522, 0.9027], ["Be", 0.7981, 0.3823, 0.8909], ["Be", 0.1706, 0.1431, 0.8545], ["O", 0.8531, 0.1598, 0.6754], ["O", 0.7601, 0.7111, 0.8359], ["O", 0.5177, 0.6535, 0.9061], ["O", 0.1874, 0.4885, 0.7881], ["O", 0.618, 0.5092, 0.7772], ["Zr", 0.3377, 0.9526, 0.9226], ["O", 0.5278, 0.3044, 0.8119], ["O", 0.9509, 0.2615, 0.7928], ["Zr", 0.6509, 0.9712, 0.8291], ["Be", 0.7162, 0.1131, 0.6906], ["Be", 0.4765, 0.1946, 0.7408], ["O", 0.3506, 0.3556, 0.7802], ["O", 0.3224, 0.1117, 0.7568], ["O", 0.6326, 0.8002, 0.6797], ["Be", 0.2334, 0.473, 0.9467], ["O", 0.1448, 0.3143, 0.6778], ["Zr", 0.0026, 0.851, 0.8904], ["Be", 0.9148, 0.5448, 0.7593], ["O", 0.8152, 0.4281, 0.7862], ["Zr", 0.2177, 0.6162, 0.7508], ["Zr", 0.1381, 0.2903, 0.7678], ["O", 0.8365, 0.995, 0.8182], ["O", 0.8353, 0.6734, 0.9566], ["O", 0.2275, 0.5519, 0.8544], ["O", 0.3487, 0.186, 0.6777], ["Be", 0.3681, 0.6506, 0.9228], ["O", 0.9854, 0.542, 0.9577], ["Be", 0.6698, 0.8266, 0.7169], ["O", 0.3501, 0.1679, 0.9594], ["O", 0.7448, 0.4683, 0.9137], ["O", 0.6639, 0.6859, 0.7329], ["O", 0.9572, 0.4465, 0.7398], ["Be", 0.0431, 0.8139, 0.7683], ["Be", 0.7492, 0.6419, 0.7614], ["O", 0.9503, 0.2395, 0.848], ["O", 0.0122, 0.6818, 0.9126], ["Zr", 0.9348, 0.8705, 0.8194], ["O", 0.5093, 0.9935, 0.9558], ["Be", 0.8731, 0.5736, 0.9343], ["O", 0.9683, 0.2251, 0.7391], ["Zr", 0.8141, 0.2566, 0.7592], ["O", 0.8306, 0.1744, 0.9594], ["Be", 0.3691, 0.8789, 0.7963], ["O", 0.2201, 0.5103, 0.9137], ["O", 0.6462, 0.8354, 0.9592], ["Zr", 0.6066, 0.6244, 0.8632], ["O", 0.7551, 0.2374, 0.9084], ["O", 0.5501, 0.7857, 0.8564], ["O", 0.3624, 0.735, 0.6763], ["O", 0.0733, 0.869, 0.7338], ["O", 0.1551, 0.163, 0.7295], ["Zr", 0.3511, 0.6214, 0.8171], ["O", 0.2196, 0.2951, 0.8653], ["O", 0.1223, 0.916, 0.7971], ["O", 0.6415, 0.379, 0.6766], ["O", 0.6669, 0.9605, 0.9075], ["Be", 0.0027, 0.5028, 0.7073], ["O", 0.4711, 0.5325, 0.8267], ["O", 0.0312, 0.0042, 0.8596], ["O", 0.8332, 0.5947, 0.737], ["Be", 0.515, 0.8349, 0.6881], ["O", 0.1816, 0.3346, 0.9626], ["Zr", 0.5392, 0.3359, 0.9279], ["O", 0.2011, 0.8196, 0.9573], ["Zr", 0.2822, 0.1188, 0.7986], ["O", 0.2681, 0.4491, 0.729], ["Be", 0.5425, 0.8195, 0.8922], ["O", 0.5186, 0.4031, 0.8752], ["Be", 0.107, 0.6783, 0.8046], ["Be", 0.9252, 0.1297, 0.9428], ["Be", 0.4881, 0.4296, 0.8026], ["Be", 0.7909, 0.4989, 0.685], ["O", 0.789, 0.7522, 0.8984], ["Be", 0.6519, 0.3836, 0.7833], ["Zr", 0.9899, 0.1273, 0.7034], ["O", 0.7233, 0.3482, 0.857], ["O", 0.6582, 0.293, 0.9595], ["Zr", 0.8854, 0.7831, 0.7139], ["O", 0.6977, 0.1602, 0.8054], ["O", 0.5481, 0.4972, 0.9573], ["O", 0.7004, 0.1327, 0.724], ["O", 0.0256, 0.98, 0.6797], ["O", 0.4228, 0.8087, 0.9157], ["O", 0.833, 0.9359, 0.7201], ["O", 0.3411, 0.6176, 0.9595], ["Be", 0.4837, 0.3342, 0.6901], ["O", 0.9858, 0.0429, 0.9598], ["O", 0.106, 0.1547, 0.805], ["Zr", 0.4748, 0.499, 0.7421], ["O", 0.0228, 0.1974, 0.9147], ["Zr", 0.5127, 0.2023, 0.8552], ["O", 0.4239, 0.6455, 0.7655], ["O", 0.4352, 0.0606, 0.7188], ["O", 0.0139, 0.5616, 0.8259], ["O", 0.4237, 0.0366, 0.8071], ["Zr", 0.0873, 0.3545, 0.8833], ["Be", 0.9629, 0.1593, 0.8179], ["O", 0.3062, 0.1378, 0.8472], ["O", 0.8351, 0.6564, 0.677], ["Zr", 0.1177, 0.6587, 0.8663], ["Zr", 0.6755, 0.6942, 0.9372], ["O", 0.1615, 0.9956, 0.917], ["O", 0.205, 0.8628, 0.6796], ["O", 0.2474, 0.8495, 0.8854], ["O", 0.0627, 0.6722, 0.7715], ["O", 0.0119, 0.7629, 0.8521], ["O", 0.435, 0.4577, 0.6824], ["O", 0.9175, 0.4695, 0.6784], ["O", 0.5142, 0.8544, 0.7978], ["O", 0.568, 0.0011, 0.6779], ["Zr", 0.2425, 0.0375, 0.7122], ["Be", 0.479, 0.8067, 0.76], ["Zr", 0.8746, 0.362, 0.8289], ["Be", 0.5424, 0.0133, 0.718], ["O", 0.8782, 0.7746, 0.7769], ["Be", 0.5715, 0.9102, 0.9381], ["O", 0.3452, 0.3234, 0.9158], ["O", 0.5991, 0.0679, 0.8622], ["Be", 0.2795, 0.4047, 0.6952], ["O", 0.4851, 0.3338, 0.7259], ["O", 0.602, 0.2398, 0.7633], ["O", 0.2584, 0.7546, 0.8178]]}, "definitions": "The barrier for holes is the channel's valence edge less the insulator's, and that for electrons is the insulator's conduction edge less the channel's. By our own rule, the glass's valence edge passes over one filled level for every 20 anions, which in oxides usually puts it 0.2 to 0.7 eV under the highest, and with nitrogen can put it further. Its conduction edge passes over up to as many empty levels that are spread over fewer than ten atoms.", "run_times": ["r²SCAN and HSE06 on the channel's crystal (4 atoms): 11 s on 16 vCPUs (Intel Xeon).", "melt, quench and vibrations of the glass with PET-MAD, 6 runs (120 atoms): 2,564 to 3,360 s each on 4 vCPUs (AMD EPYC).", "r²SCAN relaxation of the glass in the DFT code, 6 runs (120 atoms): 174 to 343 s each on 16 vCPUs (AMD EPYC, Intel Xeon).", "levels of the glass in the DFT code, once with HSE06 and twice with dielectric-dependent PBE0, 6 runs (120 atoms): 174 to 747 s each on 16 vCPUs (AMD EPYC, Intel Xeon).", "melt and quench of the insulator on the channel with PET-MAD, 10 runs (304 atoms): 1,406 to 2,972 s each on 16 vCPUs (AMD EPYC).", "r²SCAN relaxation of the stack in the DFT code, 10 runs (394 atoms): 328 to 767 s each on 16 vCPUs (AMD EPYC, Intel Xeon)."]}